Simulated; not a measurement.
{"formula": "YGa2Al", "space_group": "P4/mmm", "property": "electric field gradients and quadrupole couplings", "method": {"name": "r²SCAN", "program": "dft", "known_error": "In our tests on 74 crystals, 83 quadrupole couplings of various elements lay typically 10% from the measured ones, and within 25% four times in five, though small ones can be far off."}, "notes": ["The gradients are for atoms at rest. Vzz is the tensor's principal value of largest size. A coupling is the size of eQVzz/h, for the isotope's tabulated quadrupole moment Q (Stone, IAEA, INDC(NDS)-0833, 2021)."], "caution": "Some of these results are doubtful; see the notes after them.", "structure": {"cell": {"a": 4.276, "c": 4.171}, "sites": [["Y", "1a", 0, 0, 0], ["Ga", "2e", 0, 0.5, 0.5], ["Al", "1c", 0.5, 0.5, 0]], "relaxed_in": "r²SCAN", "starting_structure": "a calculated one from the Alexandria database"}, "values": {"sites": {"Y": {"Vzz_1e21_V_per_m2": -1.04, "asymmetry": 0.0}, "Ga": {"Vzz_1e21_V_per_m2": 7.05, "asymmetry": 0.44, "isotope": "69Ga", "quadrupole_coupling_size_MHz": 29.1, "highest_NQR_line_MHz": 15.0}, "Al": {"Vzz_1e21_V_per_m2": 2.23, "asymmetry": 0.0, "Vzz_axis": "along c", "isotope": "27Al", "quadrupole_coupling_size_MHz": 7.91, "highest_NQR_line_MHz": 2.37}}}, "ground_state": {"method": "r²SCAN", "program": "dft", "energy_above_hull_meV_per_atom": 84, "magnetic_order": "none"}, "notes_on_the_results": {"notes": ["By Löwdin's projections, Al's p orbital along the axis of Vzz holds 0.55 electrons, and the two across it 0.69 each on average. These counts move charge from anions to cations, so they compare only between sites with like neighbours, and to about 0.03 electron. In our tests an imbalance of under 0.2 electron followed the gradient poorly.", "At Y and Ga, a coarser mesh of k-points may change the gradient by up to a quarter, or by 0.04 × 10²¹ V/m² where it is small."]}, "run_times": {"this_property": ["r²SCAN single point with electric field gradients (4 atoms, 12,996 k-points): 12 s on 16 vCPUs (AMD EPYC).", "r²SCAN single point with electric field gradients (4 atoms, 5,096 k-points): 18 s on 4 vCPUs (AMD EPYC).", "r²SCAN single point (4 atoms, 2,662 k-points): 15 s on 4 vCPUs (AMD EPYC).", "Together these used 5.4 vCPU-minutes."]}}